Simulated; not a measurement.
{"formula": "ZrIrSn", "space_group": "P-62c", "property": "relaxed structure and ground state", "method": {"name": "BEEF-vdW", "program": "VASP 6.6.1", "in_general": "The crystal is relaxed with density functional theory in VASP, a plane-wave PAW code, using BEEF-vdW, a nonlocal van der Waals functional that was trained on molecules, solids and surfaces, with spin. DFT starts from a learned potential's guess (PET-MAD or PET-OMat) where that lies near the starting structure, and from the starting structure too where the guess goes far. A few collinear magnetic orders are tried wherever a moment survives, and the relaxation keeps the starting symmetry unless such an order lowers it. All this is at 0 K, for perfectly ordered crystals, without zero-point energy, spin–orbit coupling or a Hubbard U. VASP gives the energies, forces and stresses, and our own optimiser moves the atoms and the cell, with the stress corrected for the finite cutoff."}, "values": {"volume_Å3_per_atom": 19.58, "density_g_per_cm3": 11.37, "formation_energy_eV_per_atom": -0.71, "band_gap_eV": 0.0, "magnetic_order": "none"}, "structure": {"cell": {"a": 7.421, "c": 7.389}, "sites": [["Zr", "6h", 0.0201, 0.4051, 0.25], ["Ir", "2b", 0, 0, 0.25], ["Ir", "4f", "1/3", "2/3", 0.5381], ["Sn", "6g", 0.729, 0, 0]], "relaxed_in": "BEEF-vdW", "starting_structure": "a calculated one from the Materials Project", "before_relaxation": {"space_group": "P-62c", "cell": {"a": 7.352, "c": 7.406}, "sites": [["Zr", "6h", 0.0189, 0.4045, 0.25], ["Ir", "2b", 0, 0, 0.25], ["Ir", "4f", "1/3", "2/3", 0.5385], ["Sn", "6g", 0.7296, 0, 0]]}}, "notes_on_the_results": {"notes": ["Relaxed ZrIrSn: space group P-62c, 18 atoms in the primitive cell, 19.58 Å³ per atom, 11.37 g/cm³", "Neighbours: Zr has 5 Ir (2 at 2.87, 1 at 2.93 and 2 at 3.03 Å), 6 Sn (2 at 3.09, 2 at 3.12 and 2 at 3.26 Å) and 4 Zr (2 at 3.70 and 2 at 3.74 Å). Ir1 has 6 Sn at 2.73 Å and 3 Zr at 2.93 Å. Ir2 has 3 Sn at 2.75 Å, 6 Zr (3 at 2.87 and 3 at 3.03 Å) and 1 Ir at 3.13 Å. Sn has 4 Ir (2 at 2.73 and 2 at 2.75 Å) and 6 Zr (2 at 3.09, 2 at 3.12 and 2 at 3.26 Å). The shortest Sn–Sn distance is 3.48 Å.", "Formation energy: −0.710 eV per atom, from hcp Zr (space group P6_3/mmc), fcc Ir (space group Fm-3m) and grey Sn (space group Fd-3m).", "Magnetism: no moments. No lower state came from starting with parallel spins.", "Band gap (BEEF-vdW): none, so it is a metal. The density of states at the Fermi level, averaged over about 0.1 eV, is 0.47 per eV per atom."]}, "run_times": {"this_calculation": ["The learned potential PET-MAD, first guess at the structure, which DFT may not use (18 atoms): 11 s on 4 vCPUs (AMD EPYC).", "VASP, BEEF-vdW single point, 4 runs (18 atoms): from 69 s (3×3×3 k-mesh, spin-polarised, light settings) to 4.6 min (162 k-points) on 32 vCPUs, summing to 11 min.", "The learned potential PET-OMat, finite-difference Hessian to precondition DFT's relaxation (18 atoms): 15 s on 4 vCPUs (AMD EPYC).", "VASP, BEEF-vdW relaxation (18 atoms, 4×4×4 k-mesh, 4 steps): 7.4 min on 32 vCPUs (Intel Xeon).", "VASP, BEEF-vdW single point with band energies (18 atoms, 162 k-points, bands at 56 k-points): 14 min on 32 vCPUs (AMD EPYC).", "Together these used 17 vCPU-hours."]}}